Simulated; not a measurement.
{"formula": "HfTiSi2O8", "space_group": "I-4m2", "property": "electric field gradients and quadrupole couplings", "method": {"name": "r²SCAN", "program": "dft", "known_error": "In our tests on 74 crystals, 83 quadrupole couplings of various elements lay typically 10% from the measured ones, and within 25% four times in five, though small ones can be far off."}, "notes": ["The gradients are for atoms at rest. Vzz is the tensor's principal value of largest size. A coupling is the size of eQVzz/h, for the isotope's tabulated quadrupole moment Q (Stone, IAEA, INDC(NDS)-0833, 2021). A site's number counts its element's sites in the structure's order.", "Spin–orbit coupling is left out, which can move the gradients at and beside Hf. In our tests it moved some heavy elements' by next to nothing, and Bi's in Bi₂Se₃ by over half.", "The remaining notes are on the crystal's structure and ground state.", "The gap in r²SCAN is typically 20 to 30% too narrow, by our tests."], "structure": {"cell": {"a": 6.449, "c": 5.921}, "sites": [["Hf", "2a", 0, 0, 0], ["Ti", "2c", 0, 0.5, 0.25], ["Si", "2b", 0, 0, 0.5], ["Si", "2d", 0, 0.5, 0.75], ["O", "8i", 0.1911, 0, 0.6799], ["O", "8i", 0.3166, 0, 0.0649]], "relaxed_in": "r²SCAN", "starting_structure": "a calculated one from the Alexandria database"}, "values": {"sites": {"Hf": {"Vzz_1e21_V_per_m2": 25.0, "asymmetry": 0.0, "isotope": "177Hf", "quadrupole_coupling_size_MHz": 2035, "highest_NQR_line_MHz": 436}, "Ti": {"Vzz_1e21_V_per_m2": 3.1, "asymmetry": 0.0, "Vzz_axis": "along c", "isotope": "49Ti", "quadrupole_coupling_size_MHz": 18.5, "highest_NQR_line_MHz": 3.97}, "Si1": {"Vzz_1e21_V_per_m2": -1.49, "asymmetry": 0.0}, "Si2": {"Vzz_1e21_V_per_m2": -2.9, "asymmetry": 0.0}, "O1": {"Vzz_1e21_V_per_m2": 5.93, "asymmetry": 0.62, "isotope": "17O", "quadrupole_coupling_size_MHz": 3.67, "highest_NQR_line_MHz": 1.03}, "O2": {"Vzz_1e21_V_per_m2": -5.02, "asymmetry": 0.64, "isotope": "17O", "quadrupole_coupling_size_MHz": 3.11, "highest_NQR_line_MHz": 0.874}}}, "ground_state": {"method": "r²SCAN", "program": "dft", "energy_above_hull_meV_per_atom": 79, "magnetic_order": "none"}, "run_times": {"this_property": ["r²SCAN single point with electric field gradients (12 atoms, 7×7×7 k-mesh): 14 s on 4 vCPUs (AMD EPYC)."]}}